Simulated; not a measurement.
{"material": "amorphous Ti₅₈Nb₄₂ oxide", "family": "optical oxide films and glasses", "design": {"base": "Ti", "second": "Nb", "second_percent": 42, "third": null, "third_percent": 0, "fourth": null, "fourth_percent": 0}, "nominal_atomic_percent": {"Nb": 13.08, "O": 68.85, "Ti": 18.07}, "method": "One cell of this glass, which learned potentials quenched from the melt and DFT then relaxed. One cell's values scatter about the glass's. Springs kept the hot anions from pairing. So fast a quench leaves more disorder than a real glass has, and the composition may really crystallise or unmix. VASP then calculated the cells in r²SCAN+rVV10 at one k-point, without spin. A cell counts as relaxed if no force is over 0.15 eV/Å. A learned potential proposes how the ions follow a strain or a field, and directions in which it slides are pinned. That can leave one cell's modulus a fifth too high. The moduli are Voigt's averages, an upper bound. Neighbours are counted within 1.32 times the cation's usual distance to its three nearest anions, and their means are over the cations. The mean bond length averages each kind of bond's median. The formation energy is from the elements' crystals and molecules, whose runs had their own cutoff and k-meshes, with no correction. The electrons' responses are plain r²SCAN's. The spectrum is of independent electrons on a finer mesh, with the empty bands raised by HSE06's shift. Tauc's line is fitted where α is 30,000 to 200,000 per cm, and no gap is given where it ends well below the cells' lowest transitions. The index is at 633 nm, from ε∞ in a finite field, with that spectrum's dispersion.", "check_against_measurements": {"summary": "Against measurements on dense films and bulk glasses of oxides and oxynitrides, this method's mean error, and its root-mean-square error in a change, were: density 1% low and 5% (45 cases); Young's modulus 18% low and 21% (29 cases); index 1% high and 3% (34 cases); dielectric constant κ 3% low and 37% (76 cases); Tauc gap 13% low and 23% (31 cases, and 1 with no value). Over amorphous materials of all sorts, they were 1% high and 2% for 50 bond lengths, and 1% high and 13% for 53 coordination numbers. No formation energy or thermal conductivity was compared.", "properties": {"density": {"bar": "met", "least_change_taken_as_resolved": "12%"}, "Young's modulus": {"bar": "missed, with an error in a change of 21% (23% among films), against a bar of 11% and 64% for predicting no change", "least_change_taken_as_resolved": "26%"}, "refractive index": {"bar": "missed, with an error in a change of 4.1% among films, against a bar of 3.5% and 19% for predicting no change", "least_change_taken_as_resolved": "7%"}, "dielectric constant κ": {"bar": "missed, with an error in a change of 37% (45% among films), against a bar of 15% and 90% for predicting no change", "least_change_taken_as_resolved": "57%"}, "Tauc gap": {"bar": "missed, with an error in a change of 23%, against a bar of 9% and 39% for predicting no change", "least_change_taken_as_resolved": "26%"}, "mean bond length": {"bar": "missed, with an error in a change of 2.7% among films, against a bar of 2% and 22% for predicting no change", "least_change_taken_as_resolved": "4%"}, "mean coordination number": {"bar": "missed, with an error in a change of 13% (15% among films), against a bar of 10% and 69% for predicting no change", "least_change_taken_as_resolved": "17%"}}}, "atoms_in_the_cell": {"Nb": 14, "O": 71, "Ti": 18}, "density_g_per_cm3": 4.015, "youngs_modulus_gpa": 71.756, "mean_coordination": 5.406, "mean_bond_length_angstrom": 1.92, "formation_energy_ev_per_atom": -3.061, "static_dielectric_constant": 25.982, "refractive_index": 2.249, "tauc_gap_ev": 4.242, "bulk_modulus_gpa": 61.366, "shear_modulus_gpa": 27.49, "electronic_dielectric_constant": 4.775, "hse06_gap_between_levels_at_gamma_ev": 4.26, "failures": [], "structure_from_the_learned_potential": {"cubic_cell_side_angstrom": 11.121, "positions_angstrom": {"Nb": [[6.151, 7.263, 1.581], [9.564, 7.298, 5.846], [0.367, 0.521, 2.665], [8.368, 2.108, 1.231], [1.239, 2.639, 6.892], [0.742, 3.757, 2.361], [4.088, 4.616, 2.688], [0.718, 9.139, 7.711], [8.605, 2.265, 6.74], [5.348, 2.564, 10.557], [2.94, 7.123, 0.129], [8.592, 5.718, 8.395], [5.051, 6.277, 9.066], [1.643, 1.844, 10.429]], "O": [[1.057, 7.221, 11.119], [4.02, 3.134, 7.062], [8.845, 8.837, 4.761], [10.69, 7.927, 3.002], [2.299, 0.773, 0.96], [7.765, 7.37, 6.534], [11.058, 9.502, 9.599], [5.137, 5.268, 7.371], [7.03, 6.749, 8.956], [1.537, 2.801, 8.706], [4.645, 10.972, 6.557], [7.073, 9.799, 6.936], [6.622, 10.393, 4.524], [8.647, 9.786, 2.453], [2.931, 6.567, 6.255], [4.091, 1.081, 4.387], [1.859, 4.137, 6.036], [9.301, 6.261, 4.298], [0.828, 7.482, 8.543], [9.853, 5.727, 6.979], [2.693, 0.331, 9.693], [4.376, 4.709, 4.563], [8.377, 4.062, 2.35], [10.396, 1.879, 1.865], [11.12, 8.32, 6.133], [3.222, 6.123, 9.678], [1.609, 2.071, 3.069], [8.291, 3.634, 5.338], [6.156, 9.258, 9.455], [3.41, 9.231, 4.814], [2.096, 4.7, 3.105], [1.211, 3.231, 0.563], [1.873, 1.047, 6.181], [10.738, 10.793, 7.574], [3.564, 2.666, 10.67], [8.085, 6.647, 1.474], [5.702, 5.403, 2.171], [6.532, 2.63, 0.912], [0.243, 10.235, 1.457], [4.563, 7.765, 8.104], [2.17, 8.25, 2.035], [3.432, 8.961, 10.92], [9.92, 8.111, 0.457], [3.291, 5.726, 1.275], [7.809, 4.064, 7.951], [10.377, 0.1, 4.041], [10.7, 5.18, 1.595], [4.126, 10.652, 2.025], [6.708, 9.011, 0.885], [4.127, 2.827, 2.26], [8.97, 3.463, 0.013], [8.416, 0.712, 5.732], [8.029, 1.289, 3.003], [5.341, 0.343, 10.93], [10.721, 3.704, 3.922], [7.034, 7.719, 3.465], [10.516, 2.668, 6.671], [8.83, 1.436, 8.409], [5.783, 1.865, 8.901], [2.441, 9.506, 7.118], [6.539, 2.083, 6.556], [5.273, 6.883, 11.013], [5.322, 7.845, 5.591], [5.565, 4.27, 9.634], [8.162, 0.598, 0.205], [4.672, 7.958, 2.508], [8.41, 10.021, 9.469], [9.536, 5.757, 10.02], [2.092, 10.835, 3.542], [9.293, 7.826, 8.455], [11.073, 1.07, 10.173]], "Ti": [[6.88, 10.308, 10.782], [3.159, 11.056, 5.459], [3.315, 1.141, 2.743], [6.876, 8.525, 5.143], [6.355, 0.185, 6.135], [3.726, 8.114, 6.45], [10.598, 7.709, 9.908], [8.851, 8.059, 2.794], [7.5, 8.731, 8.403], [3.384, 9.219, 2.954], [9.118, 5.098, 0.833], [5.662, 3.317, 7.74], [8.496, 10.952, 3.891], [0.336, 8.411, 1.491], [3.584, 10.765, 11.101], [9.917, 0.053, 9.135], [9.093, 4.408, 3.989], [3.614, 4.814, 6.174]]}}, "structure_relaxed_by_dft": {"cubic_cell_side_angstrom": 11.09, "positions_angstrom": {"Nb": [[6.069, 7.085, 1.582], [9.653, 7.351, 5.589], [0.383, 0.487, 2.655], [8.341, 2.151, 1.325], [1.209, 2.632, 6.842], [0.682, 3.706, 2.303], [3.994, 4.532, 2.704], [0.725, 9.151, 7.673], [8.543, 2.346, 6.804], [5.339, 2.553, 10.572], [2.87, 7.041, 0.092], [8.589, 5.814, 8.181], [5.065, 6.245, 9.022], [1.638, 1.823, 10.37]], "O": [[0.968, 7.185, 0.036], [3.952, 3.119, 7.107], [8.868, 8.994, 5.02], [10.299, 7.983, 2.919], [2.288, 0.737, 0.938], [7.857, 7.106, 6.334], [10.99, 9.485, 9.577], [5.134, 5.238, 7.336], [6.965, 6.809, 8.874], [1.483, 2.775, 8.664], [4.644, 10.908, 6.567], [7.031, 9.679, 6.964], [6.647, 10.361, 4.547], [8.649, 10.038, 2.488], [2.978, 6.565, 6.231], [4.08, 1.076, 4.381], [1.824, 4.149, 5.999], [9.551, 6.064, 4.273], [0.778, 7.454, 8.548], [9.978, 5.871, 6.985], [2.671, 0.283, 9.633], [4.338, 4.608, 4.564], [8.367, 4.084, 2.279], [10.419, 1.857, 1.817], [0.148, 8.292, 6.091], [3.178, 6.116, 9.6], [1.624, 2.022, 3.029], [8.253, 3.625, 5.336], [6.056, 9.315, 9.552], [3.408, 9.202, 4.821], [2.052, 4.638, 3.097], [1.228, 3.208, 0.53], [1.852, 1.036, 6.151], [10.736, 10.781, 7.544], [3.543, 2.615, 10.605], [7.914, 6.486, 1.175], [5.657, 5.338, 2.242], [6.515, 2.682, 0.957], [0.315, 10.106, 1.482], [4.57, 7.776, 8.105], [2.092, 8.068, 2.2], [3.307, 8.899, 10.978], [9.784, 8.17, 0.477], [3.274, 5.67, 1.259], [7.79, 4.102, 7.882], [10.42, 0.188, 4.105], [10.694, 5.163, 1.541], [4.097, 10.565, 2.03], [6.939, 8.9, 0.927], [4.098, 2.777, 2.197], [8.991, 3.412, 11.064], [8.375, 0.725, 5.841], [8.105, 1.455, 3.144], [5.297, 0.374, 10.989], [10.666, 3.514, 3.865], [7.239, 7.735, 3.312], [10.462, 2.673, 6.639], [8.829, 1.476, 8.457], [5.852, 1.868, 8.935], [2.468, 9.474, 7.144], [6.479, 2.075, 6.57], [5.194, 6.897, 10.983], [5.379, 7.841, 5.552], [5.511, 4.287, 9.64], [8.082, 0.615, 0.344], [4.702, 7.959, 2.54], [8.329, 10.078, 9.533], [9.484, 5.814, 9.886], [2.089, 10.774, 3.529], [9.188, 7.916, 8.452], [11.035, 1.032, 10.183]], "Ti": [[6.865, 10.307, 10.864], [3.175, 11.025, 5.474], [3.313, 1.092, 2.731], [6.974, 8.428, 5.059], [6.377, 0.138, 6.164], [3.79, 8.108, 6.442], [10.54, 7.689, 9.82], [8.665, 8.316, 2.049], [7.41, 8.766, 8.496], [3.344, 9.144, 2.97], [9.114, 5.062, 0.692], [5.618, 3.3, 7.74], [8.534, 11.023, 4.018], [0.329, 8.302, 1.577], [3.548, 10.713, 11.06], [9.889, 0.063, 9.121], [9.082, 4.32, 3.951], [3.572, 4.795, 6.171]]}}, "run_times": ["melt and quench on the learned potential PET-MAD-S 1.6 (with VASP's single points, to correct its pressure), 6 runs (96 to 103 atoms): 5,205 to 8,844 s each on 4 vCPUs (AMD EPYC).", "r²SCAN+rVV10 relaxation in VASP, 6 runs (96 to 103 atoms): 437 to 2,668 s each on 16 vCPUs (AMD EPYC).", "r²SCAN response to a field in VASP, 4 runs (96 to 103 atoms): 1,576 to 2,802 s each on 16 vCPUs (AMD EPYC, Intel Xeon).", "r²SCAN+rVV10 force constants in VASP, 4 runs (96 to 103 atoms): 619 to 1,381 s each on 16 vCPUs (AMD EPYC, Intel Xeon).", "r²SCAN+rVV10 elastic constants in VASP, 5 runs (96 to 103 atoms): 1,448 to 2,903 s each on 16 vCPUs (AMD EPYC).", "HSE06 levels in VASP, 4 runs (96 to 103 atoms): 172 to 397 s each on 16 vCPUs (AMD EPYC, Intel Xeon).", "r²SCAN optical spectrum in VASP, 4 runs (96 to 103 atoms): 632 to 1,243 s each on 16 vCPUs (AMD EPYC, Intel Xeon).", "r²SCAN+rVV10 elastic constants in VASP, with no result: 960 s on 16 vCPUs (AMD EPYC)."]}